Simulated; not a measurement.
{"formula": "InGaSn2S5", "space_group": "Cmc2_1", "property": "effective masses", "method": {"name": "r²SCAN+rVV10 without spin–orbit coupling or phonons, as the bare bands' conductivity masses, averaged over each edge's carriers at 300 K", "program": "The DFT code and BoltzTraP2 26.3.1", "known_error": "In our tests against HSE06 with spin–orbit coupling, r²SCAN's mean masses were 8% off for the electrons of 12 semiconductors and 13% off for the holes of nine, which were mostly too light."}, "notes": ["The layers lie in the ac plane.", "By the lengths of its bonds it only just counts as layered, so the mass within its layers needn't be that of separate sheets.", "A carrier's mass is the harmonic mean over directions.", "The distance to the next band is the least at one k-point, among the states within 0.1 eV of the edge.", "Spin–orbit coupling on its heavy atoms can change the masses markedly.", "Coordinates of k are in the reciprocal axes of the conventional cell."], "caution": "The crystal's structure or ground state is in some doubt; see the notes after the results.", "structure": {"cell": {"a": 3.765, "b": 17.27, "c": 12.643}, "sites": [["In", "4a", 0, 0.1982, 0], ["Ga", "4a", 0, 0.4501, 0.4009], ["Sn", "4a", 0, 0.127, 0.2977], ["Sn", "4a", 0, 0.1377, 0.6431], ["S", "4a", 0, 0.0384, 0.0069], ["S", "4a", 0, 0.2939, 0.646], ["S", "4a", 0, 0.3201, 0.3589], ["S", "4a", 0, 0.3484, 0.997], ["S", "4a", 0, 0.479, 0.7529]], "relaxed_in": "r²SCAN+rVV10", "starting_structure": "a calculated one from the Alexandria database"}, "values": {"electron_mass_mₑ": 0.58, "electron_masses_by_direction_mₑ": {"along c": 0.33, "along a": 0.56, "along b": 2.9}, "electron_mass_within_layers_mₑ": 0.42, "electron_density_of_states_mass_mₑ": 2.2, "effective_density_of_conduction_states_at_300_K_per_cm3": 8.2e+19, "conduction_bottom_at": "near k = (0.47, 0, 0.42)", "distance_to_the_next_conduction_band_eV": 0.0, "hole_mass_mₑ": 0.65, "hole_masses_by_direction_mₑ": {"along c": 0.41, "along a": 0.8, "along b": 1.0}, "hole_mass_within_layers_mₑ": 0.55, "hole_density_of_states_mass_mₑ": 0.73, "effective_density_of_valence_states_at_300_K_per_cm3": 1.6e+19, "valence_top_at": "zone-boundary point k = (0, 1, 0)", "distance_to_the_next_valence_band_eV": 0.75}, "ground_state": {"method": "r²SCAN+rVV10", "program": "dft", "energy_above_hull_meV_per_atom": 18, "magnetic_order": "none"}, "notes_on_the_results": {"notes": ["The remaining notes are on the crystal's structure and ground state.", "At its size, the gap in r²SCAN+rVV10 is typically 20 to 40% too narrow, by our tests, and can be under half the real one."]}, "run_times": {"this_property": ["r²SCAN+rVV10 single point with band energies, 7 runs (18 atoms, 81 k-points): from 11 s (bands at 1 k-point) to 57 s (bands at 320 k-points) on 16 vCPUs (AMD EPYC), summing to 4.7 min.", "BoltzTraP2, band interpolation and Boltzmann transport (18 atoms, 5 bands, 688 irreducible k-points): 18 s on 4 vCPUs (AMD EPYC).", "Together these used 76 vCPU-minutes."]}}